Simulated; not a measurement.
{"formula": "Pu2BrF4", "space_group": "R-3m", "property": "electric field gradients and quadrupole couplings", "method": {"name": "r²SCAN+U (U = 1 eV on Pu)", "program": "dft", "known_error": "In our tests on 74 crystals, none a known magnet or with a U, 83 quadrupole couplings lay typically 10% from the measured ones, but small ones can be far off, and in four salts with nearly degenerate d orbitals Fe's Mössbauer splittings were mostly 1.6 to 3 times too large."}, "notes": ["The gradients are for atoms at rest. Vzz is the tensor's principal value of largest size. A coupling is the size of eQVzz/h, for the isotope's tabulated quadrupole moment Q (Stone, IAEA, INDC(NDS)-0833, 2021). A site's number counts its element's sites in the structure's order.", "Spin–orbit coupling is left out, which can move the gradients at and beside Pu. In our tests it moved some heavy elements' by next to nothing, and Bi's in Bi₂Se₃ by over half.", "The gradients are those of the magnetic state, whose order, uneven filling of the orbitals or slight distortion can give a site a gradient or an asymmetry that the structure's symmetry forbids. Where it makes a site's atoms differ, the largest is given. An NQR line leaves out the hyperfine field of that order, which would split it.", "The remaining notes are on the crystal's structure and ground state.", "The ground state's moments on plutonium are the spins alone, without the orbital moments that spin–orbit coupling brings. The real moments on plutonium, and their order, may be quite different, and in many such metals they vanish.", "r²SCAN+U can choose the wrong magnetic order, or give one to a crystal that really has none."], "caution": "Some of these results are doubtful; see the notes after them.", "values": {"sites": {"Pu": {"Vzz_1e21_V_per_m2": null}, "Br": {"Vzz_1e21_V_per_m2": 2.42, "asymmetry": 0.54, "Vzz_axis": "at 42° to its shortest bond (to F)", "isotope": "79Br", "quadrupole_coupling_size_MHz": 18.1, "highest_NQR_line_MHz": 9.47}, "F1": {"Vzz_1e21_V_per_m2": 1.18, "asymmetry": 0.66}, "F2": {"Vzz_1e21_V_per_m2": -2.93, "asymmetry": 0.02}}}, "structure": {"cell": {"a": 4.178, "c": 24.152}, "sites": [["Pu", "6c", 0, 0, 0.2371], ["Br", "3a", 0, 0, 0], ["F", "6c", 0, 0, 0.1372], ["F", "6c", 0, 0, 0.4254]], "relaxed_in": "r²SCAN+U (U = 1 eV on Pu)", "starting_structure": "a calculated one from the Alexandria database"}, "ground_state": {"method": "r²SCAN+U", "program": "dft", "energy_above_hull_meV_per_atom": 0, "magnetic_order": "ferromagnetic", "kind_of_order_is_decided_in_this_method": false}, "notes_on_the_results": {"notes": ["In 10²¹ V/m², Vzz comes out as +16.2 (asymmetry 0.25) at Pu. That isn't given as a value, since the f shell may be partly filled, and this calculation can't be relied on for which of its orbitals are filled.", "By Löwdin's projections, Br's p orbital along the axis of Vzz holds 1.75 electrons, and the two across it 1.79 each on average. These counts move charge from anions to cations, so they compare only between sites with like neighbours, and to about 0.03 electron. In our tests an imbalance of under 0.2 electron followed the gradient poorly.", "At F1 and F2, a coarser mesh of k-points may change the gradient by up to a quarter, or by 0.04 × 10²¹ V/m² where it is small.", "The remaining notes are on the crystal's structure and ground state.", "The lowest calculated mixture of competing phases rests on the fitted energy of Pu, with which that metal's compounds can be off by 1 eV for each of its atoms. Alloys and other metal-rich compounds of Pu are left out in r²SCAN+U, and one of them might lower the mixture.", "The magnetic order is undecided, since the lowest states are too close to rank with confidence.", "In its magnetic order, a distortion strains the crystal by up to 0.9% and shifts atoms by up to 0.05 Å, which is averaged out in the structure that is given.", "The electrons with a U may settle in several states, and this is the lowest that a search found in this cell.", "The crystal comes out as a metal with its U, which suits insulators: a U favours moments, and an order of charges or orbitals that would open a gap can be missed."]}, "run_times": {"this_property": ["r²SCAN+U single point with electric field gradients, 2 runs (7 atoms, spin-polarised): 94 s (1,575 k-points) and 2.7 min (3,380 k-points) on 16 vCPUs (AMD EPYC).", "r²SCAN+U single point (7 atoms, 720 k-points, spin-polarised): 44 s on 16 vCPUs (AMD EPYC).", "Together these used 79 vCPU-minutes."]}}